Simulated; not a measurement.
{"reaction": "[VOF(OH)(H₂O)₃]⁺ + HF ⇌ [VOF₂(H₂O)₃]⁺ + H₂O", "what": "Exchange of hydroxide, oxide or water for HF, to give V(V) with 2 × fluoride, at a net charge of +1", "ligand": {"name": "fluoride", "as_a_neutral_molecule": "HF", "SMILES_without_its_movable_protons,_and_with_its_donors_numbered": "[F-:1]"}, "about": "An equilibrium in water at 25 °C and infinite dilution, of the sort that decides what wet etches, cleans and polishes dissolve and keep in solution. A complex here has one central atom, and is given in its lowest form found, with whatever number of bound waters that has. Ions and ligands are crossed to fill series, so many of these species would really precipitate, polymerise or react further, or form too slowly to be seen, and none of that is considered.", "series": ["Exchange of hydroxide, oxide or water for HF, to give M(V) with 2 × fluoride, at a net charge of +1", "Exchange of hydroxide, oxide or water for L, with a charge of 0, to give V(V) with 2 × L, at a net charge of +1", "Exchange of hydroxide, oxide or water for HF, to give V(V) with n × fluoride, at a net charge of +1", "Exchange of hydroxide, oxide or water for HF, to give V(V) with 2 × fluoride, at a net charge of q"], "method": {"solvent": "There are two models of the water, both inside a continuum. The fuller one gives each solute 12 explicit outer waters, beyond any that are bound to its centre. The other has no outer waters. The continuum has no hydrogen bonds, and hydrates small or highly charged ions too weakly, so without outer waters a reaction that neutralises charge is often too favourable by many powers of ten.", "structures": "The learned potential OrbMol-v2, with a cheap continuum and corrections from DFT, searched the number of bound waters, the donors, the protons' places, the shape and the conformation. The lowest forms were then relaxed in B3LYP-D4 by PySCF, in C-PCM water with SMD's radii, with def2-SVP on H to F, def2-TZVP on heavier atoms (less the main groups' f functions), and diffuse functions on N, chalcogens and halogens. They were ranked by their free energy in ωB97M-V, the main method, less 8 kJ/mol for each bound water, which is our estimate of its gain from outer waters. The lowest was given outer waters, as were any close second and any likely form with one or two more bound waters, which may last only among outer ones. The lowest of those was then taken, by that method and the potential's vibrations, or by DFT's own where those were in doubt. It's used in every method. The model with no outer waters uses the form from which that cluster was begun, which needn't be its own lowest. Except under its clusters, a species is described below as it is with no outer waters.", "outer_waters": "The learned potential searched about 250 arrangements of the outer waters on that form, and B3LYP-D4 relaxed the whole of the likeliest cluster in which the solute keeps its protons and ligands. Its vibrations are from one-sided differences of DFT's forces, less the potential's estimate of their anharmonic error. A solute X has the chemical potential of X(H₂O)₁₂, less that of (H₂O)₁₂ at a twelfth of the liquid's concentration. One minimum so stands for the liquid's many arrangements. Bound waters may come off as it relaxes, which leaves more than 12 outer ones, and those further ones are subtracted at water's own chemical potential. The solute's conformation isn't searched again among the waters, so it may keep an inner hydrogen bond that they would really open. A free ligand, or an ion with only water's ligands, usually has the mean of two or three independent searches. Any CCSD(T) value with outer waters is ωB97M-V's, plus what CCSD(T) changes in the reaction without them, in which each proton is for this counted as H₃O⁺ less H₂O. There is none if a species has another form among the waters.", "free_energies": "All methods share the terms for nuclear motion: a rigid rotor with B3LYP-D4's unscaled harmonic vibrations, from differences of its forces, with Grimme's free-rotor entropy for modes under about 100 cm⁻¹. Small imaginary wavenumbers, which waters' nearly free turns often give, count as real. The terms include the spin's multiplicity and the symmetry number, which for a complex and its clusters is that of its donors on the nearest ideal polyhedron, halved if it's chiral and its ligand isn't. A linear complex has the whole molecule's, if that is larger. Other forms, conformers and orbital degeneracy aren't counted. Solutes are at 1 mol/L, and water is the pure liquid.", "stand_ins": "So it searched again, with a closed-shell element standing in for the centre, for the outer waters of [VOF(OH)(H₂O)₃]⁺, and for the outer waters of [VOF₂(H₂O)₃]⁺. DFT relaxed both results with the real element, and the second was taken if it was clearly lower or a new form.", "energies": "Final energies are single points by PySCF, in the def2-TZVPD basis with density fitting, in SMD's continuum of water at 25 °C, with SMD18's radii for Br and I and at least 2 Å for each metal. Elements past Kr have def2's scalar-relativistic core potentials, and there is no other relativity, no spin–orbit coupling and no counterpoise correction. The second continuum is C-PCM, with 1.2 times the van der Waals radii (1.32 Å for H, and at least 2.4 Å for metals) and no surface tensions. The values in a vacuum are on the same structures. There most ions with two or more negative charges don't bind their last electrons, which only the basis holds in. CCSD(T) is a composite estimate of its basis limit in a vacuum, with ωB97M-V's solvation energy added: Hartree–Fock in quadruple zeta, MP2's correlation extrapolated from triple and quadruple zeta (both by PySCF), and Psi4's DLPNO-CCSD(T) less its local MP2 in triple zeta, with its normal cut-offs, but for a tight one on pairs and looser ones on triples. The bases are jun-cc-pV(n+d)Z for H, B to F and Al to Cl, cc-pwCVnZ for the d block, and aug-cc-pwCVnZ less its highest diffuse shell for the heavier p block, with core potentials from Cu on. The d block's outer cores and the heavier p block's d shells are correlated, and other cores are frozen. On 14 small reactions of ours, the local approximation was 0.014 eV (0.6% of their mean size) from canonical CCSD(T) on average, and at most 0.04 eV (3%), and bound every complex a little too weakly. The local approximation can err more for a metal's oxo ions than for other species. On seven such reactions it was within 0.04 eV of canonical CCSD(T) for four, and off by 1.0, 2.2 and 2.3 powers of ten for the rest, the last being for HMnO₄'s pKa with no outer waters, which it puts at −2.0 against the canonical −4.3 (about 50% off).", "water": "With outer waters, a water molecule's chemical potential is the step from (H₂O)₁₂ to (H₂O)₁₃, by the means of about 16 searches of each. Without them, it's that of one molecule in the continuum, at 55.34 mol/L.", "properties": "Charges, spins and Wiberg's bond orders are of ωB97M-V's orbitals in SMD, in intrinsic atomic orbitals that are built on the free atoms' Hartree–Fock orbitals. The frontier levels are that calculation's too, where the lowest empty one is often a diffuse state, and the dipole is about the centre of mass.", "tests": "Of 464 species that were searched again with twice the starts, 13 came out over 14 kJ/mol lower with outer waters, which is 2.5 powers of ten in a constant, and 13 as much higher. The largest fall was 25 kJ/mol. Of 925 searches of outer waters on ions that had several, 1 ended over 25 kJ/mol above their middle one, or the lower of two. Such a stray is left out, but wouldn't be noticed in a complex with a ligand, which nearly always has only one. In 189 reactions with no outer waters, ωB97M-V/def2-QZVPPD was 2.9 kJ/mol from the main method on average (4.2% of their free energies' mean size). In 189 reactions with no outer waters, ωB97M-V by Psi4 was 0.9 kJ/mol from the main method on average (1.3% of their free energies' mean size).", "runs": "The runs below include those on rival forms, whose warnings needn't apply to the forms that are used."}, "results": [{"model": "with 12 outer waters", "equation": "[VOF(OH)(H₂O)₃]⁺ + HF ⇌ [VOF₂(H₂O)₃]⁺ + H₂O", "known_error": "We found too few measured constants of this sort to check it. As a rough guide, this is the check of our binding constants. Against 553 binding constants that were measured, or follow from measured constants, ωB97M-V's values with 12 outer waters were 2.5 powers of ten off on average (50% of their mean size), with a mean error of +1.8.", "scatter": "Independent searches of one solute's outer waters scatter by about 6 kJ/mol, which here is a standard deviation of about 1.5 in the value.", "log₁₀ K of exchange": {"ωB97M-V": 1.6, "PBE0-D3(BJ)": 2.0, "r²SCAN-D4": 1.3, "CCSD(T)": 1.0}, "agreement": "The 4 methods agree in sign, and span 1.0, or 62% of ωB97M-V's value. They share the structures and the model of the water, whose errors aren't in that spread."}, {"model": "with no outer waters", "equation": "[VOF(OH)(H₂O)₃]⁺ + HF ⇌ [VOF₂(H₂O)₃]⁺ + H₂O", "known_error": "We found too few measured constants of this sort to check it. As a rough guide, this is the check of our binding constants. Against 553 binding constants that were measured, or follow from measured constants, ωB97M-V's values with no outer waters were 9.3 powers of ten off on average (185% of their mean size), with a mean error of +9.3.", "log₁₀ K of exchange": {"ωB97M-V": 0.9, "PBE0-D3(BJ)": 0.7, "r²SCAN-D4": 1.3, "LC-ωPBE-D3(BJ)": 1.5, "CCSD(T)": 0.4}, "agreement": "The 5 methods agree in sign, and span 1.1. They share the structures and the model of the water, whose errors aren't in that spread.", "in_another_continuum": {"ωB97M-V in C-PCM": -0.8}}], "free_energy's_parts_kJ_per_mol": {"ωB97M-V energy in a vacuum": 4.3, "ωB97M-V SMD solvation": -26.4, "B3LYP-D4 nuclear motion, with spin and symmetry": 16.7, "total with no outer waters": -5.4, "ωB97M-V change to the model with outer waters": -3.9, "total with 12 outer waters": -9.3}, "species": [{"species": "[VOF(OH)(H₂O)₃]⁺", "spin": "singlet", "coordination_number": 6, "shape": "distorted octahedral", "opposite_each_other": ["F and H₂O", "H₂O and O", "H₂O and OH"], "bonds_to_the_centre": [{"donor": "F", "B3LYP-D4_lengths_Å": [1.776], "ωB97M-V_bond_orders": [0.73]}, {"donor": "O", "B3LYP-D4_lengths_Å": [1.564], "ωB97M-V_bond_orders": [2.17]}, {"donor": "OH", "B3LYP-D4_lengths_Å": [1.762], "ωB97M-V_bond_orders": [1.09]}, {"donor": "H₂O", "B3LYP-D4_lengths_Å": [2.082, 2.097, 2.288], "ωB97M-V_bond_orders": [0.32, 0.32, 0.16]}], "ωB97M-V_charges_e": {"V": 1.54, "F": -0.49, "H₂O, on average": 0.18, "OH": -0.23, "O": -0.35}, "most_positive_proton": {"on": "O", "ωB97M-V_charge_e": 0.453, "B3LYP-D4_bond_length_Å": 0.973}, "ωB97M-V_levels_eV": {"highest filled": -12.195, "lowest empty": -1.416}, "ωB97M-V_dipole_D": 14.07, "ωB97M-V_SMD_solvation_energy_kJ_per_mol": -392.2, "CCSD_T1_diagnostic": 0.0289, "B3LYP-D4_zero_point_energy_kJ_per_mol": 248.7, "symmetry_number": 0.5, "searched": {"relaxations by the learned potential": 264, "constitutions ranked by DFT": 15, "forms that DFT began to relax": 6}, "other_forms": [{"form": "[VOF(OH)(H₂O)₂]⁺", "spin": "singlet", "shape": "trigonal bipyramidal", "donors": {"F": 1, "OH": 1, "H₂O": 2, "O": 1}, "free_energy_above_it_with_no_outer_waters_kJ_per_mol": {"ωB97M-V": 10.9, "PBE0-D3(BJ)": 7.5, "r²SCAN-D4": 15.5, "LC-ωPBE-D3(BJ)": 6.3}}], "its_clusters_with_outer_waters": [{"hydrogen_bonds_given_to_the_outer_waters": 7, "hydrogen_bonds_taken_from_them": 3, "ωB97M-V_charge_on_them_e": 0.5, "B3LYP-D4_bonds_to_the_centre_Å": {"F": [1.822], "O": [1.572], "OH": [1.751], "H₂O": [1.993, 2.071, 2.4]}, "ωB97M-V_chemical_potential_less_that_with_no_outer_waters_kJ_per_mol": -30.2}]}, {"species": "HF", "spin": "singlet", "most_positive_proton": {"on": "F", "ωB97M-V_charge_e": 0.511, "B3LYP-D4_bond_length_Å": 0.936}, "ωB97M-V_most_negative_donor's_charge_e": -0.51, "ωB97M-V_levels_eV": {"highest filled": -14.327, "lowest empty": 2.126}, "ωB97M-V_dipole_D": 2.17, "ωB97M-V_SMD_solvation_energy_kJ_per_mol": -17.9, "CCSD_T1_diagnostic": 0.01, "B3LYP-D4_zero_point_energy_kJ_per_mol": 23.4, "symmetry_number": 1, "searched": {"relaxations by the learned potential": 88, "constitutions ranked by DFT": 1, "forms that DFT began to relax": 1}, "its_clusters_with_outer_waters": [{"hydrogen_bonds_given_to_the_outer_waters": 1, "hydrogen_bonds_taken_from_them": 2, "ωB97M-V_charge_on_them_e": 0.17, "ωB97M-V_chemical_potential_less_that_with_no_outer_waters_kJ_per_mol": -12.1}, {"hydrogen_bonds_given_to_the_outer_waters": 1, "hydrogen_bonds_taken_from_them": 1, "ωB97M-V_charge_on_them_e": 0.16, "ωB97M-V_chemical_potential_less_that_with_no_outer_waters_kJ_per_mol": -9.1}, {"hydrogen_bonds_given_to_the_outer_waters": 1, "hydrogen_bonds_taken_from_them": 2, "ωB97M-V_charge_on_them_e": 0.17, "ωB97M-V_chemical_potential_less_that_with_no_outer_waters_kJ_per_mol": -8.6}]}, {"species": "[VOF₂(H₂O)₃]⁺", "spin": "singlet", "coordination_number": 6, "shape": "distorted octahedral", "opposite_each_other": ["F and H₂O", "F and H₂O", "H₂O and O"], "bonds_to_the_centre": [{"donor": "F", "B3LYP-D4_lengths_Å": [1.757, 1.757], "ωB97M-V_bond_orders": [0.8, 0.8]}, {"donor": "O", "B3LYP-D4_lengths_Å": [1.557], "ωB97M-V_bond_orders": [2.21]}, {"donor": "H₂O", "B3LYP-D4_lengths_Å": [2.065, 2.067, 2.247], "ωB97M-V_bond_orders": [0.36, 0.35, 0.18]}], "ωB97M-V_charges_e": {"V": 1.6, "F, on average": -0.45, "H₂O, on average": 0.2, "O": -0.3}, "most_positive_proton": {"on": "O", "ωB97M-V_charge_e": 0.457, "B3LYP-D4_bond_length_Å": 0.974}, "ωB97M-V_levels_eV": {"highest filled": -12.644, "lowest empty": -1.996}, "ωB97M-V_dipole_D": 15.43, "ωB97M-V_SMD_solvation_energy_kJ_per_mol": -405.7, "CCSD_T1_diagnostic": 0.0285, "B3LYP-D4_zero_point_energy_kJ_per_mol": 223.7, "symmetry_number": 1, "searched": {"relaxations by the learned potential": 264, "constitutions ranked by DFT": 20, "forms that DFT began to relax": 6}, "other_forms": [{"form": "[VOF₂(H₂O)₂]⁺", "spin": "singlet", "shape": "square pyramidal", "donors": {"F": 2, "H₂O": 2, "O": 1}, "free_energy_above_it_with_no_outer_waters_kJ_per_mol": {"ωB97M-V": 11.0, "PBE0-D3(BJ)": 7.3, "r²SCAN-D4": 15.3, "LC-ωPBE-D3(BJ)": 6.0}}], "B3LYP-D4_harmonic_wavenumbers_cm⁻¹": "108 130 139 176 185 196 234 251 261 284 302 325 328 341 409 483 511 559 637 665 668 816 859 1095 1584 1631 1652 3712 3719 3747 3786 3788 3823", "B3LYP-D4_atoms_Å": "V 0.000 0.000 0.000; F 0.341 1.509 0.832; F 0.966 -1.055 1.020; O -0.949 -1.699 -0.696; O 0.858 0.117 -1.293; O -1.511 -0.256 1.643; O -1.603 0.961 -0.877; H -1.852 -1.894 -0.386; H -0.954 -1.817 -1.663; H -2.266 0.350 1.726; H -1.855 -1.139 1.859; H -2.501 0.729 -0.581; H -1.621 0.962 -1.851", "its_clusters_with_outer_waters": [{"hydrogen_bonds_given_to_the_outer_waters": 6, "hydrogen_bonds_taken_from_them": 1, "ωB97M-V_charge_on_them_e": 0.57, "B3LYP-D4_bonds_to_the_centre_Å": {"F": [1.784, 1.792], "O": [1.565], "H₂O": [1.923, 2.023, 2.332]}, "ωB97M-V_chemical_potential_less_that_with_no_outer_waters_kJ_per_mol": -53.0}], "the_first_cluster's_B3LYP-D4_atoms_Å": "V 0.000 0.000 0.000; F -0.902 1.480 0.423; F 0.815 -0.115 1.591; O 0.582 -1.932 -0.147; O 1.132 0.572 -0.917; O -1.753 -0.919 1.234; O -1.190 -0.423 -1.451; H 0.794 -2.471 0.673; H 0.171 -2.555 -0.831; H -1.695 -1.878 1.472; H -2.625 -0.823 0.820; H -2.101 -0.894 -1.313; H -0.820 -0.741 -2.362; O 2.492 -5.497 0.639; H 2.138 -6.385 0.798; H 2.348 -5.327 -0.326; O -4.490 -1.353 -3.773; H -5.178 -0.669 -3.821; H -4.937 -2.169 -4.051; O -3.445 -1.560 -1.197; H -3.271 -2.516 -1.022; H -3.865 -1.517 -2.087; O 1.104 -3.556 1.852; H 1.637 -4.303 1.458; H 1.600 -3.233 2.620; O 2.075 -4.783 -1.966; H 1.140 -4.470 -2.048; H 2.224 -5.392 -2.704; O -2.651 -4.116 -0.612; H -2.316 -4.048 0.317; H -3.203 -4.911 -0.649; O -0.350 -3.562 -1.956; H -1.230 -3.851 -1.616; H -0.500 -2.921 -2.689; O 3.012 -2.149 -1.733; H 2.838 -3.104 -1.888; H 2.296 -1.895 -1.119; O -0.403 -1.406 -3.642; H 0.531 -1.188 -3.904; H -1.018 -1.172 -4.384; O 2.224 -0.977 -4.078; H 2.565 -1.366 -3.231; H 2.484 -0.044 -4.052; O -2.318 -0.768 -5.439; H -3.124 -0.981 -4.913; H -2.374 -1.330 -6.226; O -1.606 -3.585 1.845; H -2.017 -3.888 2.668; H -0.631 -3.708 1.956"}], "run_times": ["a search by a learned potential (OrbMol-v2, with a cheap continuum), with single points by B3LYP-D4 in C-PCM water in PySCF, 4 runs (2 to 17 atoms): 18 to 147 s each on 8 vCPUs (AMD EPYC).", "relaxation of the likeliest forms by B3LYP-D4 in C-PCM water, in PySCF, 2 runs (14 to 16 atoms): 308 to 321 s each on 8 vCPUs (AMD EPYC).", "a search by a learned potential (OrbMol-v2, with a cheap continuum), with single points and forces by B3LYP-D4 in C-PCM water in PySCF, 2 runs (16 to 17 atoms): 149 to 151 s each on 8 vCPUs (AMD EPYC).", "relaxation of the likeliest forms by B3LYP-D4 in C-PCM water, in PySCF, 2 runs (2 to 3 atoms): 16 to 17 s each on 4 vCPUs (AMD EPYC).", "vibrations by B3LYP-D4 in C-PCM water, in PySCF, 4 runs (2 to 11 atoms): 5 to 247 s each on 4 vCPUs (AMD EPYC, Intel Xeon).", "def2-TZVPD single points in PySCF, in four functionals in SMD water, and in ωB97M-V also in C-PCM and a vacuum, 10 runs (2 to 14 atoms): 9 to 391 s each on 4 vCPUs (AMD EPYC, Intel Xeon).", "vibrations by B3LYP-D4 in C-PCM water, in PySCF, 2 runs (13 to 14 atoms): 137 to 162 s each on 16 vCPUs (AMD EPYC).", "a search for forms with more bound waters by a learned potential (OrbMol-v2, with a cheap continuum), with single points by B3LYP-D4 in C-PCM water in PySCF, 2 runs (16 to 17 atoms): 36 to 38 s each on 8 vCPUs (Intel Xeon).", "a search of outer waters by a learned potential (OrbMol-v2, with a cheap continuum), 5 runs (38 to 50 atoms): 374 to 1,500 s each on 32 vCPUs (AMD EPYC, Intel Xeon).", "relaxation with outer waters by B3LYP-D4 in C-PCM water, in PySCF, 7 runs (38 to 50 atoms): 313 to 1,048 s each on 16 vCPUs (AMD EPYC, Intel Xeon).", "a search of outer waters by a learned potential (OrbMol-v2, with a cheap continuum), with a closed-shell stand-in for the centre, 2 runs (49 to 50 atoms): 1,321 to 1,424 s each on 32 vCPUs (AMD EPYC).", "vibrations with outer waters by B3LYP-D4 in C-PCM water, in PySCF, 7 runs (38 to 50 atoms): 856 to 1,780 s each on 32 vCPUs (AMD EPYC, Intel Xeon).", "def2-TZVPD single points in PySCF, in three functionals in SMD water, 2 runs (49 to 50 atoms): 1,328 to 1,540 s each on 16 vCPUs (AMD EPYC, Intel Xeon).", "def2-TZVPD single points in PySCF, in three functionals in SMD water, 3 runs (38 atoms): 551 to 857 s each on 8 vCPUs (AMD EPYC, Intel Xeon)."]}